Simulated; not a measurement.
{"formula": "RuRh9Pt2", "space_group": "P4/mmm", "property": "optical response and colour of a metal", "method": {"name": "r²SCAN", "program": "dft", "known_error": "In our tests on 21 metals, its reflectance near 633 nm missed the measured one by 4 percentage points in the median, but by 19 to 28 in copper, TiN and AuAl₂, and in an earlier test by 38 in VN."}, "notes": ["The spectrum is that of independent particles, without local fields or spin–orbit coupling. The free electrons' damping isn't calculated, but taken as 0.1 eV. The transitions between bands are smeared by 0.1 eV, and their lifetimes, which would smooth peaks and dips, are left out.", "A reflectance is a flat surface's at normal incidence, and the colour is that of its mirror reflection in daylight. They and ε are means over polarisations. The film is free-standing and has that mean ε, and the sunlight is AM1.5G. The sphere is far smaller than the wavelength, and a value for a range is a mean over photon energy. The dip is the lowest clear local minimum from 390 to 750 nm, and its place is only rough.", "The lowest plasmon is taken as the first energy at which ε₁ rises through zero with an ε₂ under 2, or under 5 if that zero is sharp. The strongest peak of energy loss can lie far higher. Over 8 eV ε₁ often grazes zero, so the plasmon can be many eV wide, and another zero could have counted. Its energy hasn't been tested against measurement."], "values": {"unscreened_plasma_energy_of_free_electrons_eV": 7.33, "least_unscreened_plasma_energy_over_polarisations_eV": 6.4, "polarisation_of_plasmon_and_onset": "across c", "lowest_plasmon_eV": 8.96, "interband_onset_eV": null, "reflectance_percent": {"450 nm": 77, "550 nm": 81, "633 nm": 81, "650 nm": 82}, "permittivity_at_633_nm": {"ε1": -35, "ε2": 32}, "dip_in_reflectance": {"wavelength_nm": 400, "reflectance_percent": 74}, "interband_ε2": {"0.5 eV": 192, "0.75 eV": 91, "1 eV": 65, "1.25 eV": 53, "1.5 eV": 46, "2 eV": 30, "3 eV": 16, "5 eV": 3.9}, "plasmonic_quality_−ε1/ε2_at_633_nm": 1.1, "colour_CIELAB": {"L*": 92, "a*": 0, "b*": 3, "C*": 3}, "sunlight_absorbed_by_an_opaque_piece_percent": 17, "daylight_through_a_10_nm_film_percent": 10, "width_of_hyperbolic_range_eV": 0.0, "absorption_of_a_small_sphere_in_water_um2_per_um3": {"400 to 700 nm": 6.6, "700 to 1350 nm": 1.4}, "mean_interband_ε2_from_800_to_2500_nm": 78}, "structure": {"cell": {"a": 3.817, "c": 11.492}, "sites": [["Ru", "1a", 0, 0, 0], ["Rh", "1c", 0.5, 0.5, 0], ["Rh", "2e", 0, 0.5, 0.5], ["Rh", "2h", 0.5, 0.5, 0.3305], ["Rh", "4i", 0, 0.5, 0.1621], ["Pt", "2g", 0, 0, 0.3344]], "relaxed_in": "r²SCAN", "starting_structure": "a calculated one from the Alexandria database"}, "ground_state": {"method": "r²SCAN", "program": "dft", "energy_above_hull_meV_per_atom": 7, "magnetic_order": "none"}, "notes_on_the_results": {"notes": ["The free electrons' plasma energy is 7.33 eV (7.8 across c and 6.4 along c). The plasmon is given for light polarised across c, where the crystal conducts best. With the transitions between bands, the lowest plasmon lies at 8.96 eV, where that polarisation's ε₁ rises through zero and ε₂, with the free electrons' part, is 1.6.", "For light polarised across c, the ε₂ of the transitions between bands is already over 1 at 0.3 eV, the lowest energy that is looked at, so no onset is given. A clear window, in which it stays under 1 just above the plasmon, is looked for only where the plasmon lies under 5 eV.", "The absorption of a small sphere of it in water has no strong, clear peak between 0.5 and 5 eV, but rises to 88 μm² per μm³ by 5 eV. The sphere's plasmon needs ε₁ near −3.5 and a small ε₂."]}, "run_times": {"this_property": ["r²SCAN single point with independent-particle optics (12 atoms, 384 k-points, 192-point k-mesh for the optics, 221 bands, k·p interpolation between the k-points): 1.8 min on 4 vCPUs (AMD EPYC)."]}}